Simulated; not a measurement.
{"formula": "Ta2RhPd6", "space_group": "C2/m", "property": "optical response and colour of a metal", "method": {"name": "r²SCAN", "program": "dft", "known_error": "In our tests on 21 metals, its reflectance near 633 nm missed the measured one by 4 percentage points in the median, but by 19 to 28 in copper, TiN and AuAl₂, and in an earlier test by 38 in VN."}, "notes": ["The spectrum is that of independent particles, without local fields or spin–orbit coupling. The free electrons' damping isn't calculated, but taken as 0.1 eV. The transitions between bands are smeared by 0.1 eV, and their lifetimes, which would smooth peaks and dips, are left out.", "A reflectance is a flat surface's at normal incidence, and the colour is that of its mirror reflection in daylight. They and ε are means over polarisations. The film is free-standing and has that mean ε, and the sunlight is AM1.5G. The sphere is far smaller than the wavelength, and a value for a range is a mean over photon energy. The dip is the lowest clear local minimum from 390 to 750 nm, and its place is only rough.", "The lowest plasmon is taken as the first energy at which ε₁ rises through zero with an ε₂ under 2, or under 5 if that zero is sharp. The strongest peak of energy loss can lie far higher. Over 8 eV ε₁ often grazes zero, so the plasmon can be many eV wide, and another zero could have counted. Its energy hasn't been tested against measurement."], "values": {"unscreened_plasma_energy_of_free_electrons_eV": 3.43, "least_unscreened_plasma_energy_over_polarisations_eV": 2.9, "polarisation_of_plasmon_and_onset": "in the direction in which the crystal conducts best", "lowest_plasmon_eV": 10.06, "interband_onset_eV": null, "reflectance_percent": {"450 nm": 56, "550 nm": 56, "633 nm": 57, "650 nm": 57}, "permittivity_at_633_nm": {"ε1": 2.6, "ε2": 26}, "dip_in_reflectance": {"wavelength_nm": 510, "reflectance_percent": 55}, "interband_ε2": {"0.5 eV": 78, "0.75 eV": 47, "1 eV": 39, "1.25 eV": 38, "1.5 eV": 35, "2 eV": 25, "3 eV": 23, "5 eV": 8.8}, "colour_CIELAB": {"L*": 79, "a*": 1, "b*": 0, "C*": 1}, "sunlight_absorbed_by_an_opaque_piece_percent": 40, "daylight_through_a_10_nm_film_percent": 17, "width_of_hyperbolic_range_eV": 0.0, "absorption_of_a_small_sphere_in_water_um2_per_um3": {"400 to 700 nm": 10, "700 to 1350 nm": 3.8}, "mean_interband_ε2_from_800_to_2500_nm": 43}, "structure": {"cell": {"a": 11.977, "b": 3.841, "c": 6.265, "beta": 108.54}, "sites": [["Ta", "4i", 0.442, 0, 0.6871], ["Rh", "2a", 0, 0, 0], ["Pd", "4i", 0.1044, 0, 0.6624], ["Pd", "4i", 0.2193, 0, 0.3364], ["Pd", "4i", 0.3348, 0, 0.0001]], "relaxed_in": "r²SCAN", "starting_structure": "a calculated one from the Alexandria database"}, "ground_state": {"method": "r²SCAN", "program": "dft", "energy_above_hull_meV_per_atom": 56, "magnetic_order": "none"}, "notes_on_the_results": {"notes": ["The free electrons' plasma energy is 3.43 eV (3.7 along b, 3.6 at 12° from a and 2.9 at 30° from c). The plasmon is given for light polarised in the direction in which the crystal conducts best. That polarisation's ε₁ first rises through zero at 0.98 eV, but with an ε₂ of 36 that is too damped to count as a plasmon. The lowest zero that is sharp, or has little loss, is the plasmon at 10.06 eV.", "For light polarised in the direction in which the crystal conducts best, the ε₂ of the transitions between bands is already over 1 at 0.3 eV, the lowest energy that is looked at, so no onset is given. A clear window, in which it stays under 1 just above the plasmon, is looked for only where the plasmon lies under 5 eV.", "At 633 nm, by axis, ε is −4.7 + 26i at 33° from a, 5.7 + 23i along b and 6.9 + 28i at 52° from c. Depending on the polarisation, the reflectance runs from 53 to 61%, a contrast of 8 points.", "The absorption of a small sphere of it in water has no strong, clear peak between 0.5 and 5 eV, but rises to 56 μm² per μm³ by 5 eV. The sphere's plasmon needs ε₁ near −3.5 and a small ε₂.", "From 1.22 eV to 3.33 eV, ε₁ is negative for one polarisation and positive for another, and that is the widest of several such stretches. But to count as hyperbolic it has to be larger in size than ε₂ in both, and no such range is 0.05 eV wide. Within that stretch it comes nearest at 1.92 eV, where ε is −5.0 + 28i at 33° from a and 6.9 + 28i at 52° from c."]}, "run_times": {"this_property": ["r²SCAN single point with independent-particle optics (9 atoms, 525 k-points, 164 bands, k·p interpolation between the k-points): 2.0 min on 16 vCPUs (Intel Xeon)."]}}